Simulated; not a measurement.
{"formula": "Y4MgV3O12", "space_group": "P-1", "property": "surface energy and band edges", "of": {"face": "(0 1 0)", "terminations": ["2 O, with Y at 0.65 Å beneath it as cut", "2 O, with Y at 0.77 Å beneath it as cut"]}, "method": {"name": "r²SCAN+U (U = 1 eV on V) on a slab", "program": "dft"}, "notes": ["The cut breaks 15.0 Y–O (2.27 to 2.56 Å), 7.5 V–O (1.99 to 2.00 Å) and 2.5 Mg–O (2.10 Å) bonds per nm², for the two new faces together.", "The slab's two sides differ, so its energy and stress are their means, and any pair of numbers is in the order of the terminations.", "With a U, the d or f electrons at a face may have several states, and no other was sought.", "The slab is bare and stoichiometric. A learned potential (PET-OMat) chose its cut.", "The remaining notes are on the crystal's structure and ground state.", "In our tests on oxides, the gap in r²SCAN with a U missed measured ones by 0.5 eV on average, and was about as often too wide as too narrow.", "r²SCAN+U can choose the wrong magnetic order, or give one to a crystal that really has none."], "caution": "Some of these results are doubtful; see the notes after them.", "structure": {"cell": {"a": 5.261, "b": 5.584, "c": 7.62, "alpha": 90.12, "beta": 89.83, "gamma": 91.22}, "sites": [["Y", "2i", 0.0254, 0.5736, 0.7508], ["Y", "2i", 0.4916, 0.0635, 0.7498], ["Mg", "1a", 0, 0, 0], ["V", "1b", 0, 0, 0.5], ["V", "1e", 0.5, 0.5, 0], ["V", "1h", 0.5, 0.5, 0.5], ["O", "2i", 0.1065, 0.0422, 0.2535], ["O", "2i", 0.1916, 0.3038, 0.558], ["O", "2i", 0.2088, 0.3161, 0.9464], ["O", "2i", 0.3145, 0.7988, 0.556], ["O", "2i", 0.3158, 0.7968, 0.943], ["O", "2i", 0.3841, 0.5414, 0.2451]], "relaxed_in": "r²SCAN+U (U = 1 eV on V)", "starting_structure": "a guess, made by putting other elements into another crystal's structure, and relaxing or resizing it with learned potentials", "slab": {"atoms": 120, "thickness_A": 16.7, "surface_cell": {"a": 7.62, "b": 10.52, "gamma": 89.8}}}, "values": {"mean_surface_energy_J_per_m2": null, "ionisation_energy_eV": null, "electron_affinity_eV": null}, "ground_state": {"method": "r²SCAN+U", "program": "dft", "energy_above_hull_meV_per_atom": 1, "magnetic_order": "antiferromagnetic"}, "notes_on_the_results": {"notes": ["Those differ slightly, which adds to the error of any difference between the runs, and can by itself fail a check.", "As cut, the slab has an electric field inside, from a polar cut or from charge that passes between its sides, and it wasn't relaxed. Another termination of this face needn't have one. Such a field tilts a slab's levels, and makes its energy depend on its thickness. So its figures are unreliable, and none is given as a value."], "on_the_method": {"known_error": "None applies, since it gives no value."}}, "run_times": {"this_property": ["The learned potential PET-OMat, first guess at the structure, which DFT may not use (40 atoms): 9 s on 4 vCPUs (AMD EPYC).", "The learned potential PET-OMat, screening and relaxations of candidate slabs, 5 runs: from 1.7 min (at most 96 atoms, 1 face) to 12 min (at most 200 atoms, 8 faces) on 16 vCPUs (AMD EPYC), summing to 23 min.", "r²SCAN+U relaxation in a fixed cell, 8 runs (spin-polarised): from 4.7 min (40 atoms, 84 k-points, 6 steps) to 29 min (80 atoms, 20 k-points, cell with vacuum, 12 steps) on 16 vCPUs, summing to 93 min.", "r²SCAN+U single point, 17 runs (spin-polarised): from 47 s (40 atoms, 84 k-points) to 53 min (120 atoms, 16 k-points, cell with vacuum) on 16 vCPUs (Intel Xeon), summing to 3.5 h.", "r²SCAN+U single point, 2 runs (120 atoms, spin-polarised, cell with vacuum): 37 min (48 k-points) and 39 min (40 k-points) on 32 vCPUs (Intel Xeon).", "r²SCAN+U single point, out of memory (120 atoms, 56 k-points, spin-polarised, cell with vacuum): 7 s on 32 vCPUs (Intel Xeon).", "r²SCAN+U single point with band energies, 3 runs (spin-polarised): from 23 s (40 atoms, 16 k-points, bands at 1 k-point) to 10 min (120 atoms, 16 k-points, bands at 20 k-points, cell with vacuum) on 16 vCPUs (Intel Xeon), summing to 11 min.", "HSE06 single point (40 atoms, 16 k-points, spin-polarised): 1.8 min on 16 vCPUs (AMD EPYC).", "HSE06 single point, with its SCF unconverged (80 atoms, 9 k-points, spin-polarised, cell with vacuum): 21 min on 32 vCPUs (Intel Xeon).", "HSE06 single point (80 atoms, 9 k-points, spin-polarised, cell with vacuum): 3.8 h on 32 vCPUs (Intel Xeon).", "r²SCAN+U relaxation in a fixed cell (80 atoms, 6 k-points, spin-polarised, cell with vacuum, 11 steps): 98 min on 16 vCPUs (Intel Xeon).", "Together these used 290 vCPU-hours.", "These runs were for 6 cuts of its faces together."]}}